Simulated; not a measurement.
{"formula": "FeSn2(BO3)2", "space_group": "C2/m", "property": "Bader charges", "method": {"name": "r²SCAN+U+rVV10 (U = 2.5 eV on Fe), with Bader's analysis of the density", "program": "our DFT code", "known_error": "In our tests on over 100 crystals, our DFT code's and VASP's mean charges of an element differed by 0.01 e in the median, and by about 0.3 e at most, in perchlorates, where our DFT code's match a calculation with all the electrons."}, "notes": ["A Bader charge is not an oxidation state: in a salt it's usually smaller, and in an alloy it also counts how the atoms share the space.", "Our own script averages the atoms' charges, and gives any maximum of the density on a bond between two like atoms of a non-metal or metalloid to those atoms.", "The values leave out spin–orbit coupling.", "The remaining notes are on the crystal's structure and ground state.", "In our tests on oxides, the gap in r²SCAN with a U missed measured ones by 0.5 eV on average, and was about as often too wide as too narrow.", "r²SCAN+U+rVV10 can choose the wrong magnetic order, or give one to a crystal that really has none."], "caution": "The crystal's structure or ground state is in some doubt; see the notes after the results.", "structure": {"cell": {"a": 8.021, "b": 5.64, "c": 6.283, "beta": 96.93}, "sites": [["Fe", "2a", 0, 0, 0], ["Sn", "4i", 0.2901, 0, 0.6714], ["B", "4i", 0.3982, 0, 0.1517], ["O", "4i", 0.2568, 0, 0.0064], ["O", "8j", -0.0192, 0.2938, 0.2241]], "relaxed_in": "r²SCAN+U+rVV10 (U = 2.5 eV on Fe)", "starting_structure": "a calculated one from the Open Quantum Materials Database"}, "values": {"mean_charges_e": {"Fe": 1.53, "Sn": 1.41, "B": 2.39, "O": -1.52}, "mean_basin_volumes_Å3": {"Fe": 10.0, "Sn": 22.6, "B": 1.5, "O": 13.8}}, "ground_state": {"method": "r²SCAN+U+rVV10", "program": "our DFT code", "energy_above_hull_meV_per_atom": 152, "magnetic_order": "antiferromagnetic"}, "notes_on_the_results": {"notes": ["The remaining notes are on the crystal's structure and ground state.", "The crystal's relaxation moved far from the starting structure."]}, "run_times": {"this_property": ["Our DFT code, r²SCAN+U+rVV10 single point with Bader charges (22 atoms, 144 k-points, spin-polarised): 32 s on 16 vCPUs (AMD EPYC)."]}}